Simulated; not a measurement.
{"formula": "LaZrPd2Sb2", "space_group": "P-3m1", "property": "orbital make-up of the electronic states", "method": {"name": "r²SCAN, with Löwdin's projections of the states", "program": "our DFT code", "known_error": "In our tests on 61 crystals, our DFT code and VASP agreed within 0.05 eV on a centre and 1 point on a share nine times in ten, but another choice of orbitals often changes a share by 10 to 60% of itself, and typically moves a centre by 0.1 eV, or by 0.3 for an early metal's d and 0.7 for a metal's p."}, "notes": ["Our DFT code projects the states on free atoms' orbitals, made orthogonal by Löwdin's method, and our own script averages over energy, so counts and shares are approximate.", "A shell's centre is the mean energy of the middle 80% of its filled states, over all its element's atoms, and its marks are the means around their 10% and 90% points. Its count includes its share of the bonds, so a formally empty shell has one too.", "Energies are from the Fermi level, and states are counted down to −12 eV, or −17 for La 5d, Zr 4d, Sb 5s and Sb 5p. A shell may have gaps between its marks, so its centre is a mean and needn't be a level. Weight in a distant band can pull a mark far out, and the centre too.", "Densities of states are of both spins, and are converged to about 5%, except beside narrow peaks and in dips. Those at the Fermi level are averaged over about 0.1 eV, so beside a steep edge they take in its tail.", "The rest of the states lies in shells that aren't named, such as most elements' outer s, or in no orbital, as between the atoms. Most metals' empty p shells aren't projected on, so their neighbours' counts and shares take in part of that weight.", "The d shell of La is wide enough to take in part of the neighbours' states, so its weight in the filled states and at the Fermi level can be too high.", "The f shell of La is empty in the free atom, so its count is mixed in from other states, and its weight in the filled states and at the Fermi level depends much on the projection.", "These states are calculated without spin–orbit coupling, which would split Sb 5p."], "caution": "The crystal's structure or ground state is in some doubt; see the notes after the results.", "structure": {"cell": {"a": 4.597, "c": 7.431}, "sites": [["La", "1a", 0, 0, 0], ["Zr", "1b", 0, 0, 0.5], ["Pd", "2d", "1/3", "2/3", 0.3396], ["Sb", "2d", "1/3", "2/3", 0.7378]], "relaxed_in": "r²SCAN", "starting_structure": "a calculated one from the Alexandria database"}, "values": {"filled_shells": {"La 5d": {"electrons_per_atom": 2.2, "centre_eV": -2.65, "lower_mark_eV": null, "upper_mark_eV": -0.5}, "La 4f": {"electrons_per_atom": 0.2, "centre_eV": -1.66, "lower_mark_eV": -4.8, "upper_mark_eV": -0.3}, "Zr 4d": {"electrons_per_atom": 3.0, "centre_eV": -2.7, "lower_mark_eV": -6.3, "upper_mark_eV": -0.4}, "Pd 4d": {"electrons_per_atom": 9.3, "centre_eV": -3.66, "lower_mark_eV": -5.1, "upper_mark_eV": -2.0}, "Sb 5s": {"electrons_per_atom": 1.5, "centre_eV": -10.31, "lower_mark_eV": -10.8, "upper_mark_eV": -6.6}, "Sb 5p": {"electrons_per_atom": 3.6, "centre_eV": -3.57, "lower_mark_eV": -5.6, "upper_mark_eV": -1.2}}, "states_at_the_fermi_level_per_eV_per_atom": 0.21, "mean_states_per_eV_per_atom_in_ranges_from_the_fermi_level": {"−1.5 to 0 eV": 0.43, "−0.3 to 0 eV": 0.25, "0 to 0.3 eV": 0.38, "0 to 1.5 eV": 0.7}, "shares_at_the_fermi_level_percent": {"Zr 4d": 43, "La 5d": 17, "Pd 4d": 15, "Sb 5p": 13, "La 4f": 4, "Sb 5s": 1, "the rest": 8}, "states_at_the_fermi_level_per_eV_per_atom_of_its_element": {"La 5d": 0.21, "La 4f": 0.046, "Zr 4d": 0.54, "Pd 4d": 0.097, "Sb 5s": 0.003, "Sb 5p": 0.083}}, "ground_state": {"method": "r²SCAN", "program": "our DFT code", "energy_above_hull_meV_per_atom": 44, "magnetic_order": "antiferromagnetic"}, "notes_on_the_results": {"notes": ["Part of La 5d lies far down, among the s bands, which pull its lower mark down to −7.5 eV, so that isn't given as a value.", "Within 1.5 eV of the Fermi level the density of states, per eV and atom and averaged over about 0.1 eV, is highest (1.40) at the upper end of that range. Within 1.5 eV of the Fermi level it is lowest (0.18) at −0.05 eV.", "The remaining notes are on the crystal's structure and ground state.", "DFT often gives a metal weak moments that the real one lacks, so this one's may not be real."]}, "run_times": {"this_property": ["Our DFT code, r²SCAN single point with density of states (12 atoms, 320 k-points, 2,250-point k-mesh for the density of states, spin-polarised): 6.1 min on 16 vCPUs (AMD EPYC)."]}}